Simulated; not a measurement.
{"formula": "MnGa2PuO8", "space_group": "Cmmm", "property": "relaxed structure and formation energy", "method": {"name": "r²SCAN", "program": "dft", "known_error": "On compounds of Pa to Cm in our tests, with or without rVV10, it missed over 50 measured formation enthalpies by 0.07 to 0.08 eV per atom and 147 volumes by 2.2% on average."}, "notes": ["A learned potential took the relaxation's first steps, and DFT finished it. No distortion of lower symmetry was looked for, except any that an order of spins or orbitals brings, so the crystal may be unstable against one.", "The values with spin–orbit coupling rest on a further run, with no atom moved and the spins started along c. All the others leave it out. With Pa to Cm we haven't tested the coupling's effect on the formation energy against measurement, and it can differ much between functionals and between programs.", "The hull is built from a list of measured and predicted phases of these elements, in the same method. Most of those were relaxed by a learned potential and then loosely by DFT, which in a few left the potential's cell as it was.", "In our tests the cohesive energies of 22 transition metals missed by 0.4 eV per atom on average, and a compound carries its elements' errors in proportion.", "In our tests the cohesive energies of Th to Cm missed by up to 1 eV per atom.", "The density takes Pu's mass number as 244.", "A label such as O1 counts that element's sites, in the structure's order.", "Our list of phases has no other structure of this formula, so none was compared.", "A partly filled 5f shell has several states in r²SCAN, and a calculation can end in one that is up to 0.1 eV per atom above the lowest, with another gap and another ranking of the magnetic orders.", "The moments on plutonium are the spins alone, without the orbital moment, which opposes the spin and is usually as large or larger. The real moments on plutonium, and their order, may be quite different, or they may vanish.", "Plutonium has no stable isotope, so this crystal is radioactive.", "r²SCAN can choose the wrong magnetic order, or give one to a crystal that really has none."], "caution": "Some of these results are doubtful; see the notes after them.", "values": {"formation_energy_eV_per_atom": -2.173, "energy_above_hull_meV_per_atom": 96, "cohesive_energy_eV_per_atom": 5.08, "band_gap_eV": 0.46, "gap_is_direct": false, "least_direct_gap_eV": 0.83, "density_g_per_cm3": 7.29, "volume_Å3_per_atom": 10.75, "magnetic_order": "ferromagnetic", "kind_of_order_is_decided_in_this_method": false, "net_moment_μB_per_formula_unit": 5.0, "formation_energy_with_spin_orbit_eV_per_atom": -2.215, "band_gap_with_spin_orbit_eV": 0.5, "dimensions_of_bonding": 3, "is_polar": false, "nearest_neighbours_Å": {"Mn–O": 1.89, "Ga–O": 1.93, "Pu–O": 2.04}, "neighbours": {"Mn": "6 O (4 at 1.89 and 2 at 1.91 Å) [MnO₆ octahedron, angles 84 to 96°]", "Ga": "6 O (2 at 1.93, 2 at 2.01 and 2 at 2.03 Å) [GaO₆ octahedron, angles 72 to 101°]", "Pu": "6 O (2 at 2.04 and 4 at 2.06 Å) [PuO₆ octahedron, angles 75 to 105°]", "O1": "1 Mn at 1.91 Å and 2 Ga at 1.93 Å", "O2": "2 Ga at 2.01 Å and 1 Pu at 2.04 Å", "O3": "1 Mn at 1.89 Å, 1 Ga at 2.03 Å and 1 Pu at 2.06 Å"}, "shortest_distances_of_other_pairs_Å": {"Ga–Ga": 2.83, "Mn–Pu": 3.04, "Mn–Ga": 3.52, "Ga–Pu": 3.61}, "lowest_mixture_of_other_formulas": [{"formula": "Ga2O3", "space_group": "C2/m", "share_of_atoms": 0.417, "formation_energy_eV_per_atom": -2.087, "structure_is_from": "the Materials Project"}, {"formula": "MnO2", "space_group": "P4_2/mnm", "share_of_atoms": 0.25, "formation_energy_eV_per_atom": -2.008, "structure_is_from": "the Materials Project"}, {"formula": "PuO2", "space_group": "Fm-3m", "share_of_atoms": 0.25, "formation_energy_eV_per_atom": -3.581, "structure_is_from": "the Materials Project"}, {"formula": "O2", "space_group": "C2/m", "share_of_atoms": 0.083, "formation_energy_eV_per_atom": -0.028, "structure_is_from": "the Materials Project"}], "energy_above_that_mixture_meV_per_atom": 96}, "structure": {"cell": {"a": 6.438, "b": 6.59, "c": 6.084}, "sites": [["Mn", "2a", 0, 0, 0], ["Ga", "4l", 0, 0.5, 0.2328], ["Pu", "2d", 0, 0, 0.5], ["O", "4g", 0.2967, 0, 0], ["O", "4h", 0.3164, 0, 0.5], ["O", "8n", 0, 0.1916, 0.2318]], "relaxed_in": "r²SCAN", "before_relaxation": {"source": "a calculated one from the Alexandria database", "space_group": "Cmmm", "cell": {"a": 6.564, "b": 6.788, "c": 6.122}, "sites": [["Mn", "2a", 0, 0, 0], ["Ga", "4l", 0, 0.5, 0.2354], ["Pu", "2d", 0, 0, 0.5], ["O", "4g", 0.302, 0, 0], ["O", "4h", 0.3152, 0, 0.5], ["O", "8n", 0, 0.1903, 0.241]]}}, "notes_on_the_results": {"notes": ["Through its 6 O, Mn shares edges with 2 Pu, and corners with 8 Ga. Through its 6 O, Ga shares edges with 2 Ga, and corners with 4 Mn and 4 Pu. Through its 6 O, Pu shares edges with 2 Mn, and corners with 8 Ga.", "The formation energy is relative to antiferromagnetic δ-Mn (lower in r²SCAN than its usual form), α-Ga, distorted δ-Pu (not its usual form, antiferromagnetic in r²SCAN, unlike the real metal) and O₂ molecules.", "The magnetic order is undecided, since the lowest states are too close to rank with confidence.", "The gap depends on the order: in r²SCAN and on the same k-points, another state, with opposed spins and no net moment, has a gap that is 0.23 eV wider.", "The band gap is indirect, from the zone-boundary point k = (0, 1, 0) to the zone-boundary point k = (0, 1, 0.5). Both edges of the gap belong to the majority spin. The least direct gap within one spin lies at the zone-boundary point k = (0, 1, 0.5). r²SCAN puts the filled 5f levels of plutonium too high and the empty ones too low, so the real gap may be much wider than r²SCAN's, as it was by 1.5 to 2 eV in our tests of three dioxides. Here k is in the reciprocal axes of the conventional cell."]}, "run_times": {"relaxation_and_ground_state": ["The learned potential PET-OMat, first guess at the structure, which DFT may not use (12 atoms): 9 s on 4 vCPUs (AMD EPYC).", "r²SCAN single point, 17 runs: from 7 s (12 atoms, 96 k-points, light settings) to 72 s (24 atoms, 48 k-points, spin-polarised, light settings) on 4 vCPUs, summing to 6.9 min.", "r²SCAN single point, 27 runs (spin-polarised): from 10 s (24 atoms, 48 k-points, light settings) to 1.7 min (48 atoms, 24 k-points, light settings) on 16 vCPUs, summing to 14 min.", "r²SCAN relaxation (12 atoms, 150 k-points, spin-polarised, 8 steps): 44 s on 16 vCPUs (Intel Xeon).", "r²SCAN single point with band energies, 2 runs (12 atoms, 320 k-points, spin-polarised): 12 s (bands at 15 k-points) and 88 s (bands at 155 k-points) on 16 vCPUs (Intel Xeon).", "r²SCAN single point with band energies (12 atoms, 96 k-points, bands at 15 k-points, spin-polarised): 33 s on 4 vCPUs (Intel Xeon).", "r²SCAN+SOC single point with band energies (12 atoms, 96 k-points, bands at 15 k-points): 57 s on 16 vCPUs (Intel Xeon).", "Together these used 5.2 vCPU-hours."]}}